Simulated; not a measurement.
{"series": "Capture at the (+1/0) level of defects on a site of Zn in zinc-blende ZnTe", "what_changes": "the atom that is put in", "about": "These values are gathered from the members' own records, and the series may have further members that aren't given here. A pair of members is compared in the methods that have both. The methods disagree on it if two put it in opposite orders, each by more than any stated margin, and it's otherwise too close to tell if one is within that margin. Signs are counted likewise. A percentage is null where the mean size is within the margin. Agreement between methods doesn't show that they're right.", "quantities": [{"quantity": "the level above the valence band, in eV", "methods_and_checks": ["DFT, in supercells of 120 to 224 sites, with the screened hybrid HSE06, r²SCAN with 1/ε∞ of exact exchange (DD-r²SCAN), the middle-range hybrid HISS and plain r²SCAN. Each has its own band edges and its own curves, along the line between the two charges' minima. A small v is a vacancy. HSE06's levels passed their lab check, missing 55 measured ones, mostly in Si, Ge and GaN, by 0.13 eV on average (10% of the gap), while HISS's and r²SCAN's failed it. HSE06's differences within a host missed by 0.14 eV, nearly their own mean size, its only three in oxides were about 0.4 eV too shallow, and no gate oxide or silicon nitride was checked."], "members": [{"member": "Sc_Zn", "HSE06": 1.69, "DD-r²SCAN": 1.78, "HISS": 1.67, "r²SCAN": 1.51}, {"member": "Ti_Zn", "HSE06": 0.64, "DD-r²SCAN": 0.68, "HISS": 0.52, "r²SCAN": 0.53}, {"member": "V_Zn", "HSE06": 0.57, "DD-r²SCAN": 0.64, "HISS": 0.38, "r²SCAN": 0.56}, {"member": "Ge_Zn", "HSE06": 0.84, "DD-r²SCAN": 0.93, "HISS": 1.0, "r²SCAN": 0.58}, {"member": "Sn_Zn", "HSE06": 1.05, "HISS": 1.23, "r²SCAN": 0.8}, {"member": "Sb_Zn", "note": "Its own record has further notes.", "HSE06": 1.36, "DD-r²SCAN": 1.39, "HISS": 1.49}, {"member": "Bi_Zn", "note": "Its own record has further notes.", "HSE06": 1.54, "DD-r²SCAN": 1.57, "HISS": 1.68, "r²SCAN": 1.26}]}, {"quantity": "the mean of the two charges' relaxation energies, in eV", "methods_and_checks": ["DFT, in supercells of 120 to 224 sites, with the screened hybrid HSE06, r²SCAN with 1/ε∞ of exact exchange (DD-r²SCAN), the middle-range hybrid HISS and plain r²SCAN. Each has its own band edges and its own curves, along the line between the two charges' minima. A small v is a vacancy. These missed their lab check: 20 in HSE06, mostly in GaN, were too large by 0.17 eV on average (53% of their mean), as an offset and not a factor, though changes within a host were good to 28%."], "members": [{"member": "Sc_Zn", "HSE06": 0.18, "DD-r²SCAN": 0.18}, {"member": "Ti_Zn", "HSE06": 0.21, "DD-r²SCAN": 0.21, "HISS": 0.24, "r²SCAN": 0.17}, {"member": "V_Zn", "HSE06": 0.28, "DD-r²SCAN": 0.28, "r²SCAN": 0.24}, {"member": "Ge_Zn", "HSE06": 0.26, "DD-r²SCAN": 0.26, "HISS": 0.29, "r²SCAN": 0.23}, {"member": "Sn_Zn", "HSE06": 0.27, "DD-r²SCAN": 0.27, "HISS": 0.3, "r²SCAN": 0.24}, {"member": "Sb_Zn", "note": "Its own record has further notes.", "DD-r²SCAN": 0.73, "HISS": 0.76}, {"member": "Bi_Zn", "note": "Its own record has further notes.", "HSE06": 0.7, "DD-r²SCAN": 0.73, "HISS": 0.74, "r²SCAN": 0.66}]}, {"quantity": "the classical barrier to capturing an electron, in eV, where the level is in the gap and the curves give one under 2.5", "methods_and_checks": ["DFT, in supercells of 120 to 224 sites, with the screened hybrid HSE06, r²SCAN with 1/ε∞ of exact exchange (DD-r²SCAN), the middle-range hybrid HISS and plain r²SCAN. Each has its own band edges and its own curves, along the line between the two charges' minima. A small v is a vacancy. These missed their lab check: half of 16 in HSE06 were 0.12 to 2.3 eV where the measured activation energy is under 0.09, so a high one doesn't show that the real capture is slow."], "members": [{"member": "Sc_Zn", "r²SCAN": 0.04}, {"member": "Ti_Zn", "note": "HSE06's is over 2.5."}, {"member": "V_Zn", "note": "HSE06's, DD-r²SCAN's and r²SCAN's rest on an extended curve."}, {"member": "Ge_Zn"}, {"member": "Sn_Zn"}, {"member": "Sb_Zn", "note": "Its own record has further notes. HSE06's, DD-r²SCAN's and HISS's rest on an extended curve.", "HSE06": 0.01, "DD-r²SCAN": 0.06, "HISS": 0.05, "r²SCAN": 0.0}, {"member": "Bi_Zn", "note": "Its own record has further notes. DD-r²SCAN's and HISS's rest on an extended curve.", "HSE06": 0.0, "DD-r²SCAN": 0.01, "HISS": 0.02, "r²SCAN": 0.01}]}, {"quantity": "the classical barrier to capturing a hole, in eV, where the level is in the gap and the curves give one under 2.5", "methods_and_checks": ["DFT, in supercells of 120 to 224 sites, with the screened hybrid HSE06, r²SCAN with 1/ε∞ of exact exchange (DD-r²SCAN), the middle-range hybrid HISS and plain r²SCAN. Each has its own band edges and its own curves, along the line between the two charges' minima. A small v is a vacancy. These missed their lab check: half of 16 in HSE06 were 0.12 to 2.3 eV where the measured activation energy is under 0.09, so a high one doesn't show that the real capture is slow."], "members": [{"member": "Sc_Zn", "note": "HSE06's is over 2.5."}, {"member": "Ti_Zn", "note": "r²SCAN's rests on an extended curve.", "HISS": 0.09}, {"member": "V_Zn", "HSE06": 0.09, "HISS": 0.01}, {"member": "Ge_Zn"}, {"member": "Sn_Zn"}, {"member": "Sb_Zn", "note": "Its own record has further notes. HSE06's is not found, as the level stops moving."}, {"member": "Bi_Zn", "note": "Its own record has further notes. HSE06's is not found, as the level stops moving."}]}]}